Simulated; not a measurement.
{"formula": "Ca2ZnAsP", "space_group": "Cmc2_1", "property": "effective masses", "method": {"name": "r²SCAN without spin–orbit coupling or phonons, as the bare bands' conductivity masses, averaged over each edge's carriers at 300 K", "program": "The DFT code and BoltzTraP2 26.3.1", "known_error": "In our tests against HSE06 with spin–orbit coupling, r²SCAN's mean masses were 8% off for the electrons of 12 semiconductors and 13% off for the holes of nine, which were mostly too light."}, "notes": ["A carrier's mass is the harmonic mean over directions.", "The distance to the next band is the least at one k-point, among the states within 0.1 eV of the edge.", "Coordinates of k are in the reciprocal axes of the conventional cell.", "The remaining notes are on the crystal's structure and ground state.", "The gap in r²SCAN is typically 20 to 30% too narrow, by our tests."], "values": {"electron_mass_mₑ": 0.38, "electron_masses_by_direction_mₑ": {"along a": 0.17, "along c": 0.88, "along b": 1.3}, "electron_density_of_states_mass_mₑ": 0.55, "effective_density_of_conduction_states_at_300_K_per_cm3": 1e+19, "conduction_bottom_at": "zone-boundary point k = (0, 1, 0)", "distance_to_the_next_conduction_band_eV": 0.96, "hole_mass_mₑ": 0.48, "hole_masses_by_direction_mₑ": {"along a": 0.25, "along b": 0.75, "along c": 1.1}, "hole_density_of_states_mass_mₑ": 0.56, "effective_density_of_valence_states_at_300_K_per_cm3": 1e+19, "valence_top_at": "Γ", "distance_to_the_next_valence_band_eV": 0.03}, "structure": {"cell": {"a": 4.141, "b": 15.839, "c": 6.933}, "sites": [["Ca", "4a", 0, 0.0289, 0], ["Ca", "4a", 0, 0.1999, 0.3196], ["Zn", "4a", 0, 0.4071, 0.1498], ["As", "4a", 0, 0.1711, 0.7435], ["P", "4a", 0, 0.4391, 0.7925]], "relaxed_in": "r²SCAN", "starting_structure": "a calculated one from the Open Quantum Materials Database"}, "ground_state": {"method": "r²SCAN", "program": "dft", "energy_above_hull_meV_per_atom": 5, "magnetic_order": "none"}, "run_times": {"this_property": ["r²SCAN single point with band energies (10 atoms, 48 k-points, bands at 51 k-points): 22 s on 4 vCPUs (AMD EPYC).", "r²SCAN single point with band energies, 5 runs (10 atoms, 48 k-points): from 15 s to 18 s (both of those: bands at 320 k-points) on 16 vCPUs (AMD EPYC), summing to 82 s.", "BoltzTraP2, band interpolation and Boltzmann transport (10 atoms, 5 bands, 662 irreducible k-points): 19 s on 4 vCPUs (Intel Xeon).", "Together these used 25 vCPU-minutes."]}}